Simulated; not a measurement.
{"formula": "Pt6Zn8Ga", "space_group": "R-3", "property": "orbital make-up of the electronic states", "method": {"name": "r²SCAN, with Löwdin's projections of the states", "program": "our DFT code", "known_error": "In our tests on 61 crystals, our DFT code and VASP agreed within 0.05 eV on a centre and 1 point on a share nine times in ten, but another choice of orbitals often changes a share by 10 to 60% of itself, and typically moves a centre by 0.1 eV, or by 0.3 for an early metal's d and 0.7 for a metal's p."}, "notes": ["Our DFT code projects the states on free atoms' orbitals, made orthogonal by Löwdin's method, and our own script averages over energy, so counts and shares are approximate.", "A shell's centre is the mean energy of the middle 80% of its filled states, over all its element's atoms, and its marks are the means around their 10% and 90% points. Its count includes its share of the bonds, so a formally empty shell has one too.", "In our tests against measurement (in arXiv:1505.05245 and arXiv:2007.11150), r²SCAN put the d states of Zn and Cd 1.6 to 3.2 eV too high.", "Energies are from the Fermi level, and states are counted down to −12 eV, or −17 for Zn 3d, Ga 4s and Ga 4p. A shell may have gaps between its marks, so its centre is a mean and needn't be a level. Weight in a distant band can pull a mark far out, and the centre too.", "Densities of states are of both spins, and are converged to about 5%, except beside narrow peaks and in dips. Those at the Fermi level are averaged over about 0.1 eV, so beside a steep edge they take in its tail.", "These states are calculated without spin–orbit coupling, which would split Pt 5d."], "caution": "Some of these results are doubtful; see the notes after them.", "values": {"filled_shells": {"Pt 5d": {"electrons_per_atom": 9.3, "centre_eV": -3.42, "lower_mark_eV": -6.0, "upper_mark_eV": -1.8}, "Zn 3d": {"electrons_per_atom": 10.0, "centre_eV": -7.22, "lower_mark_eV": -7.7, "upper_mark_eV": -6.3}, "Ga 4s": {"electrons_per_atom": 1.3, "centre_eV": -7.14, "lower_mark_eV": -9.7, "upper_mark_eV": -1.3}, "Ga 4p": {"electrons_per_atom": 2.5, "centre_eV": -4.46, "lower_mark_eV": -7.9, "upper_mark_eV": -0.7}}, "states_at_the_fermi_level_per_eV_per_atom": 0.36, "mean_states_per_eV_per_atom_in_ranges_from_the_fermi_level": {"−1.5 to 0 eV": 0.32, "−0.3 to 0 eV": 0.36, "0 to 0.3 eV": 0.34, "0 to 1.5 eV": 0.31}, "shares_at_the_fermi_level_percent": {"Pt 5d": 29, "Ga 4p": 9, "Ga 4s": 2, "Zn 3d": 2, "the rest": 59}, "states_at_the_fermi_level_per_eV_per_atom_of_its_element": {"Pt 5d": 0.26, "Zn 3d": 0.012, "Ga 4s": 0.11, "Ga 4p": 0.48}}, "structure": {"cell": {"a": 7.333, "c": 15.54}, "sites": [["Pt", "18f", 0.0005, 0.3305, 0.0517], ["Zn", "6c", 0, 0, 0.3326], ["Zn", "18f", 0.0008, 0.3393, 0.8801], ["Ga", "3a", 0, 0, 0]], "relaxed_in": "r²SCAN", "starting_structure": "a calculated one from the Alexandria database"}, "ground_state": {"method": "r²SCAN", "program": "our DFT code", "energy_above_hull_meV_per_atom": 85, "magnetic_order": "none"}, "notes_on_the_results": {"notes": ["Within 1.5 eV of the Fermi level the density of states, per eV and atom and averaged over about 0.1 eV, is highest (0.41) at +0.40 eV. Within 1.5 eV of the Fermi level it is lowest (0.19) at the upper end of that range.", "The rest of the states lies in shells that aren't named, such as most elements' outer s, or in no orbital, as between the atoms. At the Fermi level it is so large that the named shells are a poor description. Most metals' empty p shells aren't projected on, so their neighbours' counts and shares take in part of that weight."]}, "run_times": {"this_property": ["Our DFT code, r²SCAN single point with density of states (15 atoms, 6×6×6 k-mesh, 11×11×11 k-mesh for the density of states): 68 s on 16 vCPUs (Intel Xeon)."]}}